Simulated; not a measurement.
{"formula": "NdIr2", "space_group": "Fd-3m", "property": "relaxed structure and ground state", "method": {"name": "AM05", "program": "VASP 6.6.1", "in_general": "The crystal is relaxed with density functional theory in VASP, a plane-wave PAW code, using AM05, a GGA functional, with spin. DFT starts from a learned potential's guess (PET-MAD or PET-OMat) where that lies near the starting structure, and from the starting structure too where the guess goes far. A few collinear magnetic orders are tried wherever a moment survives, and the relaxation keeps the starting symmetry unless such an order lowers it. All this is at 0 K, for perfectly ordered crystals, without zero-point energy, spin–orbit coupling, a Hubbard U or long-range dispersion forces. VASP gives the energies, forces and stresses, and our own optimiser moves the atoms and the cell, with the stress corrected for the finite cutoff.", "caveats": ["Holding 4f in the core can leave false steps in formation energy against La and Lu, which keep it in the valence. We haven't measured them in AM05. A frozen 4f shell overstates the lanthanides' contraction. In our r²SCAN tests against measured cells, insulators' volumes were typically 2% too large with Pr or Nd and 1 to 2% too small with Dy to Tm, against 0.5% too large with Y, La or Lu.", "Our PAW files hold the 4f electrons of Nd in the core, as those of a trivalent ion, so its 4f moments and levels are left out unless a method treats that shell by name."]}, "notes": ["Nd is calculated as trivalent, with its 4f electrons held in the core, so their moment and levels are left out.", "Holding 4f in the core can leave false steps in formation energy against La and Lu, which keep it in the valence. We haven't measured them in AM05. A frozen 4f shell overstates the lanthanides' contraction. In our r²SCAN tests against measured cells, insulators' volumes were typically 2% too large with Pr or Nd and 1 to 2% too small with Dy to Tm, against 0.5% too large with Y, La or Lu."], "structure": {"origin_choice": 2, "cell": {"a": 7.578}, "sites": [["Nd", "8a", 0.125, 0.125, 0.125], ["Ir", "16d", 0.5, 0.5, 0.5]], "relaxed_in": "AM05", "starting_structure": "a measured one from the Crystallography Open Database", "before_relaxation": {"space_group": "Fd-3m", "origin_choice": 2, "cell": {"a": 7.605}, "sites": [["Nd", "8a", 0.125, 0.125, 0.125], ["Ir", "16d", 0.5, 0.5, 0.5]]}}, "values": {"volume_Å3_per_atom": 18.13, "density_g_per_cm3": 16.14, "formation_energy_eV_per_atom": -0.646, "band_gap_eV": 0.0, "magnetic_order_without_4f_moments": "none"}, "measured": ["Measured at an unlisted temperature: a = 7.605 Å (Lawrence et al., Physical Review B 29, 568, 1984; COD 1538594). The relaxed volume is 1.1% smaller."], "notes_on_the_results": {"notes": ["Relaxed NdIr₂: space group Fd-3m, 6 atoms in the primitive cell, 18.13 Å³ per atom, 16.14 g/cm³", "Neighbours: Nd has 12 Ir at 3.14 Å and 4 Nd at 3.28 Å. Ir has 6 Ir at 2.68 Å and 6 Nd at 3.14 Å [icosahedron].", "Formation energy: −0.646 eV per atom, from double hcp Nd (space group P6_3/mmc) and fcc Ir (space group Fm-3m).", "Magnetism: no moments. No lower state came from starting with parallel spins. Nd's 4f moment is left out, since its 4f electrons are held in the core.", "Band gap (AM05): none, so it is a metal. The density of states at the Fermi level, averaged over about 0.1 eV, is 0.42 per eV per atom."]}, "run_times": {"this_calculation": ["VASP, AM05 single point, 4 runs (6 atoms): from 14 s (6×6×6 k-mesh, light settings) to 38 s (432 k-points) on 16 vCPUs (AMD EPYC), summing to 1.7 min.", "The learned potential PET-OMat, finite-difference Hessian to precondition DFT's relaxation (6 atoms): 10 s on 4 vCPUs (AMD EPYC).", "VASP, AM05 relaxation (6 atoms, 6×6×6 k-mesh, 3 steps): 43 s on 16 vCPUs (Intel Xeon).", "VASP, AM05 single point with band energies (6 atoms, 432 k-points, bands at 45 k-points): 39 s on 16 vCPUs (Intel Xeon).", "Together these used 49 vCPU-minutes."]}}